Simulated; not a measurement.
{"formula": "TaCoNiZn", "space_group": "F-43m", "property": "optical response and colour of a metal", "method": {"name": "r²SCAN", "program": "dft", "known_error": "In our tests on 21 metals, its reflectance near 633 nm missed the measured one by 4 percentage points in the median, but by 19 to 28 in copper, TiN and AuAl₂, and in an earlier test by 38 in VN."}, "notes": ["The spectrum is that of independent particles, without local fields or spin–orbit coupling. The free electrons' damping isn't calculated, but taken as 0.1 eV. The transitions between bands are smeared by 0.1 eV, and their lifetimes, which would smooth peaks and dips, are left out.", "A reflectance is a flat surface's at normal incidence, and the colour is that of its mirror reflection in daylight. They and ε are means over polarisations. The film is free-standing and has that mean ε, and the sunlight is AM1.5G. The sphere is far smaller than the wavelength, and a value for a range is a mean over photon energy. The dip is the lowest clear local minimum from 390 to 750 nm, and its place is only rough.", "These are the figures of the magnetic order that is given, and can change much with that order. The plasma energy and colour can be far off if the moments are false.", "The lowest plasmon is taken as the first energy at which ε₁ rises through zero with an ε₂ under 2, or under 5 if that zero is sharp. The strongest peak of energy loss can lie far higher. Over 8 eV ε₁ often grazes zero, so the plasmon can be many eV wide, and another zero could have counted. Its energy hasn't been tested against measurement.", "The remaining notes are on the crystal's structure and ground state.", "r²SCAN puts the magnetic metals Cr, Fe and Co too low in energy beside many of their compounds, so one that has been made can seem unstable, most of all where that element is among its competing phases.", "r²SCAN can give a metal moments that are too large, or that the real one lacks, and can choose the wrong order."], "caution": "The crystal's structure or ground state is in some doubt; see the notes after the results.", "structure": {"cell": {"a": 5.916}, "sites": [["Ta", "4a", 0, 0, 0], ["Co", "4c", 0.25, 0.25, 0.25], ["Ni", "4d", 0.75, 0.75, 0.75], ["Zn", "4b", 0.5, 0.5, 0.5]], "relaxed_in": "r²SCAN", "starting_structure": "a calculated one from the Alexandria database"}, "values": {"unscreened_plasma_energy_of_free_electrons_eV": 3.22, "lowest_plasmon_eV": 16.28, "interband_onset_eV": null, "reflectance_percent": {"450 nm": 43, "550 nm": 52, "633 nm": 60, "650 nm": 60}, "permittivity_at_633_nm": {"ε1": 4.9, "ε2": 35}, "dip_in_reflectance": {"wavelength_nm": 500, "reflectance_percent": 42}, "interband_ε2": {"0.5 eV": 11, "0.75 eV": 17, "1 eV": 18, "1.25 eV": 19, "1.5 eV": 23, "2 eV": 32, "3 eV": 18, "5 eV": 9.8}, "colour_CIELAB": {"L*": 78, "a*": 6, "b*": 9, "C*": 11}, "sunlight_absorbed_by_an_opaque_piece_percent": 48, "daylight_through_a_10_nm_film_percent": 22, "absorption_of_a_small_sphere_in_water_um2_per_um3": {"400 to 700 nm": 10, "700 to 1350 nm": 2.9}, "mean_interband_ε2_from_800_to_2500_nm": 18}, "ground_state": {"method": "r²SCAN", "program": "dft", "energy_above_hull_meV_per_atom": 11, "magnetic_order": "ferromagnetic"}, "notes_on_the_results": {"notes": ["The mean ε₁ first rises through zero at 0.52 eV, but with an ε₂ of 18 that is too damped to count as a plasmon. The lowest zero that is sharp, or has little loss, is the plasmon at 16.28 eV.", "Up to 8 eV, the mean ε₂ of the transitions between bands has local peaks of 36 at 1.9 eV and 27 at 3.5 eV. It is already over 1 at 0.3 eV, the lowest energy that is looked at, so no onset is given. A clear window, in which it stays under 1 just above the plasmon, is looked for only where the plasmon lies under 5 eV.", "Between 0.5 and 5 eV, a small sphere of it in water absorbs with its most prominent peak at 2.36 eV, where its cross-section for each volume is 15 μm² per μm³ and ε is 2.3 + 15i. By 5 eV that cross-section has risen further, to 55. The sphere's plasmon needs ε₁ near −3.5 and a small ε₂.", "The remaining notes are on the crystal's structure and ground state.", "The crystal's relaxation moved far from the starting structure.", "The crystal's relaxation began in space group I-4m2 with 4 atoms in the primitive cell, and ended within 0.03 Å of the higher symmetry of space group F-43m."]}, "run_times": {"this_property": ["r²SCAN single point with independent-particle optics (4 atoms, 16×16×16 k-mesh, 65 bands, k·p interpolation between the k-points, spin-polarised): 91 s on 4 vCPUs (AMD EPYC)."]}}